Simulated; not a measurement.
{"formula": "Zr2RuPdSb2", "space_group": "I-42d", "property": "phonon spectrum", "method": {"name": "harmonic phonons by finite displacements in r²SCAN", "program": "The DFT code for the forces and phonopy 4.13 for the interpolation, with our own scripts for the force constants and sums", "known_error": "In our tests of r²SCAN on insulators without moments, the highest optical frequency at Γ, without any longitudinal shift, was typically 1.3% from the measured one (91 crystals) and the entropy at 298 K 1.2% (62), with nine in ten within about 6 and 4%, but one soft polar mode was 30% too low."}, "notes": ["The force constants are from frozen waves at 4 distinct wavevectors, on a superlattice that is at least 12 Å across.", "The LO–TO splitting is from Born charges and ε∞ found by perturbation theory with r²SCAN.", "The optical frequencies at Γ are without the shift of the longitudinal modes.", "The sums over the modes are given whether or not the crystal survives to each temperature, and leave out anharmonicity and thermal expansion.", "An instability between the calculated wavevectors could be missed, as could a weak one to a uniform strain.", "The Debye temperature is that of a Debye spectrum with the same mean frequency, and can lie far from the usual one, which rests on the sound waves.", "The dispersion's lines are in the reciprocal axes of the conventional cell, and run from Γ up to the wave that doubles the primitive cell. A point with * is interpolated, which is least sure for the lowest branches, and can make a real mode imaginary. At ζ = 0 the longitudinal modes have their shift for that direction.", "Wavevectors q are in the reciprocal axes of the conventional cell.", "The values leave out spin–orbit coupling."], "caution": "The crystal's structure or ground state is in some doubt; see the notes after the results.", "structure": {"cell": {"a": 6.336, "c": 12.638}, "sites": [["Zr", "8d", 0.2443, 0.25, 0.125], ["Ru", "4a", 0, 0, 0], ["Pd", "4b", 0, 0, 0.5], ["Sb", "8d", 0.7559, 0.25, 0.125]], "relaxed_in": "r²SCAN", "starting_structure": "a calculated one from the Open Quantum Materials Database"}, "values": {"has_imaginary_modes": false, "highest_frequency_cm-1": 251, "optical_frequencies_at_gamma_cm-1": [109, 114, 114, 115, 116, 119, 121, 132, 132, 137, 139, 142, 142, 164, 164, 176, 176, 181, 183, 183, 193, 193, 198, 204, 210, 210, 213, 217, 217, 217, 217, 222, 223], "highest_longitudinal_frequency_at_gamma_cm-1": 251, "frequencies_at_zone_boundary_cm-1": {"q = (0, 0, 1)": [69, 69, 71, 71, 113, 113, 114, 114, 117, 117, 125, 125, 144, 144, 147, 147, 154, 154, 163, 163, 177, 177, 195, 195, 204, 204, 212, 212, 212, 212, 219, 219, 220, 220, 240, 240], "q = (1/2, 0, 1/2)": [76, 78, 78, 80, 110, 111, 113, 118, 124, 129, 130, 134, 142, 145, 151, 153, 163, 164, 166, 170, 180, 180, 185, 188, 193, 197, 200, 201, 207, 210, 211, 211, 222, 223, 227, 250], "q = (1/2, 1/2, 0)": [91, 91, 95, 95, 98, 98, 102, 102, 139, 139, 151, 151, 154, 154, 159, 159, 163, 163, 165, 165, 176, 176, 186, 186, 191, 191, 198, 198, 201, 201, 208, 208, 220, 220, 231, 231]}, "dispersion_cm-1": {"(ζ, 0, 0)": {"ζ = 0": [0, 0, 0, 109, 115, 115, 115, 116, 119, 121, 132, 132, 137, 139, 142, 142, 164, 164, 175, 178, 181, 183, 183, 193, 194, 198, 204, 210, 211, 213, 217, 217, 217, 222, 223, 251], "ζ = 1/2*": [69, 71, 94, 96, 96, 97, 115, 117, 123, 128, 137, 141, 142, 148, 150, 155, 160, 163, 167, 169, 173, 182, 184, 189, 195, 196, 200, 203, 207, 207, 209, 214, 220, 225, 231, 248], "ζ = 1": [69, 69, 71, 71, 113, 113, 114, 114, 117, 117, 125, 125, 144, 144, 147, 147, 154, 154, 163, 163, 177, 177, 195, 195, 204, 204, 212, 212, 212, 212, 219, 219, 220, 220, 240, 240]}, "(ζ, ζ, 0)": {"ζ = 0": [0, 0, 0, 109, 115, 115, 115, 116, 119, 121, 132, 132, 137, 139, 142, 142, 164, 164, 175, 178, 181, 183, 183, 193, 194, 198, 204, 210, 211, 213, 217, 217, 217, 222, 223, 251], "ζ = 1/4*": [47, 52, 92, 107, 108, 110, 112, 115, 119, 125, 131, 133, 142, 147, 152, 156, 162, 162, 172, 175, 181, 185, 187, 188, 189, 192, 202, 204, 204, 212, 213, 215, 217, 221, 227, 244], "ζ = 1/2": [91, 91, 95, 95, 98, 98, 102, 102, 139, 139, 151, 151, 154, 154, 159, 159, 163, 163, 165, 165, 176, 176, 186, 186, 191, 191, 198, 198, 201, 201, 208, 208, 220, 220, 231, 231]}, "(0, 0, ζ)": {"ζ = 0": [0, 0, 0, 109, 114, 114, 116, 117, 119, 121, 132, 132, 137, 139, 142, 142, 164, 164, 175, 175, 181, 183, 183, 193, 193, 198, 210, 210, 213, 217, 217, 217, 217, 222, 223, 245], "ζ = 1/2*": [37, 37, 67, 98, 98, 112, 115, 117, 118, 122, 122, 129, 139, 143, 146, 146, 161, 161, 174, 176, 178, 178, 188, 188, 200, 200, 209, 209, 212, 213, 219, 220, 220, 221, 231, 244], "ζ = 1": [69, 69, 71, 71, 113, 113, 114, 114, 117, 117, 125, 125, 144, 144, 147, 147, 154, 154, 163, 163, 177, 177, 195, 195, 204, 204, 212, 212, 212, 212, 219, 219, 220, 220, 240, 240]}}, "density_of_states": {"bin_width_cm-1": 20, "percent_of_modes": [0, 0, 1, 3, 7, 12, 8, 14, 14, 13, 17, 8, 2]}, "mean_frequency_cm-1": 162, "mean_frequency_by_element_cm-1": {"Zr": 174, "Ru": 178, "Pd": 149, "Sb": 147}, "debye_temperature_of_the_mean_frequency_K": 310, "widest_gap_cm-1": 0, "zero_point_energy_meV_per_atom": 30.0, "vibrational_free_energy_meV_per_atom": {"50 K": 30, "100 K": 26, "200 K": 8, "298 K": -21, "600 K": -154, "1000 K": -391}, "vibrational_entropy_J_per_K_mol_atoms": {"50 K": 2.6, "100 K": 10.4, "200 K": 24.0, "298 K": 33.2, "600 K": 50.1, "1000 K": 62.8}, "isochoric_heat_capacity_J_per_K_mol_atoms": {"50 K": 6.5, "100 K": 16.1, "200 K": 22.2, "298 K": 23.6, "600 K": 24.6, "1000 K": 24.8}, "isochoric_specific_heat_at_298_K_J_per_g_K": 0.224, "mean_on_site_force_constant_N_per_m": {"Zr": 174, "Ru": 203, "Pd": 150, "Sb": 169}, "rms_displacement_along_one_axis_at_298_K_Å": {"Zr": 0.065, "Ru": 0.063, "Pd": 0.069, "Sb": 0.066}, "rms_displacement_along_one_axis_at_0_K_Å": {"Zr": 0.034, "Ru": 0.033, "Pd": 0.035, "Sb": 0.033}, "rms_displacement_by_axis_at_298_K_Å": {"Zr": {"c": 0.065, "perpendicular to c": 0.065}, "Ru": {"c": 0.063, "perpendicular to c": 0.064}, "Pd": {"c": 0.07, "perpendicular to c": 0.069}, "Sb": {"c": 0.066, "perpendicular to c": 0.066}}}, "ground_state": {"method": "r²SCAN", "program": "dft", "energy_above_hull_meV_per_atom": 0, "magnetic_order": "none"}, "notes_on_the_results": {"notes": ["The zone's boundary is listed only where a wave doubles the cell. The softest mode there has 42% of its kinetic energy on Sb, 25% on Zr, 17% on Ru and 16% on Pd, and moves the atoms mostly perpendicular to c.", "The spectrum has no gap wider than 6 cm⁻¹.", "The remaining notes are on the crystal's structure and ground state.", "Without spin–orbit coupling, a narrow gap in r²SCAN of a compound of Sb, Te, Hg or Tl can be too wide as well as too narrow."]}, "run_times": {"this_property": ["r²SCAN single point (12 atoms, 256 k-points): 35 s on 4 vCPUs (Intel Xeon).", "r²SCAN single point, 47 runs: from 28 s (12 atoms, 256 k-points) to 1.9 min (24 atoms, 128 k-points) on 16 vCPUs (AMD EPYC), summing to 49 min.", "r²SCAN DFPT permittivity and Born charges with their ground state (12 atoms, 5×5×5 k-mesh, further k-points of its own for the field's response): 52 s on 16 vCPUs (AMD EPYC).", "phonopy, phonon spectrum and thermal properties from given force constants (12 atoms): 2 s on 4 vCPUs (AMD EPYC).", "phonopy, phonon density of states from given force constants (12 atoms): 2 s on 4 vCPUs (AMD EPYC).", "phonopy, phonon dispersion from given force constants (12 atoms): 2 s on 4 vCPUs (AMD EPYC).", "Together these used 13 vCPU-hours."]}}